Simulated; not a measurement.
{"formula": "Rb3Ta(O2)4", "space_group": "I-42m", "property": "large polarons", "method": {"name": "r²SCAN, by Fröhlich's model and Feynman's solution of it, from the band masses, the Born charges and the vibrations at Γ", "program": "dft", "known_error": "In our tests on six simple semiconductors and halides, the electrons' coupling lay within 20% of the value that follows from measurements in five (listed by Devreese, arXiv:cond-mat/0004497) and was half of it in CuCl (whose measured phonon we took from memory), and holes, edges of d or f bands and compounds of Pb, Bi or Po weren't tested."}, "notes": ["Spin–orbit coupling is left out. Where an edge is made of the levels of Ta, other than s levels, it can change that carrier's mass severalfold, and the other values change with the mass.", "Masses are in electron masses, at the polar phonons' energy from each band edge, and α is the Fröhlich coupling. The model leaves out short-range forces, which can trap a carrier whatever its α.", "Here k is in the reciprocal vectors of the cell that is given.", "The remaining notes are on the crystal's structure and ground state.", "In a wide-gap oxide of Ti, V, Nb, Ta, Mo or W, the gap in r²SCAN is typically 0 to 15% below the measured edge of absorption, by our tests."], "caution": "Some of these results are doubtful; see the notes after them.", "structure": {"cell": {"a": 7.096, "c": 7.977}, "sites": [["Rb", "2a", 0, 0, 0], ["Rb", "4d", 0, 0.5, 0.25], ["Ta", "2b", 0, 0, 0.5], ["O", "8i", 0.135, 0.135, 0.3153], ["O", "8i", 0.2045, 0.2045, 0.4809]], "relaxed_in": "r²SCAN", "starting_structure": "a calculated one from the Materials Project"}, "values": {"electron_frohlich_coupling": 7.53, "electron_polaron_binding_meV": null, "electron_polaron_mass_m_e": null, "hole_frohlich_coupling": 15.8, "hole_polaron_binding_meV": null, "hole_polaron_mass_m_e": null, "mean_longitudinal_polar_phonon_meV": 24}, "ground_state": {"method": "r²SCAN", "program": "dft", "energy_above_hull_meV_per_atom": 96, "magnetic_order": "none"}, "notes_on_the_results": {"notes": ["ε∞ is 2.61 and ε₀ is 7.98, and 1/ε∞ − 1/ε₀, as a mean over directions, is 0.253. The longitudinal polar modes that screen most lie between 7 and 70 meV. One mean stands for them only roughly.", "Electrons, at a point near k = (0, 0, 0.66): the conductivity mass is 1.3, and α uses ⟨√m⟩² = 1.4. Summed over the polar modes, α is 7.53, and with a mean phonon of 25 meV the length √(ħ/2mω) is 10.3 Å. The polaron is bound by 224 meV, and its mass is 74. With the band's anisotropy, the coupling is taken to add to the polaron's mass as α = 8.82 would in a round band. The polaron's binding and mass count as no value, since so strongly coupled a carrier may well trap itself and hop, which a large polaron's model doesn't describe.", "Holes, at the zone-boundary point k = (0.5, 0.5, 0): the conductivity mass is 4.8, and α uses ⟨√m⟩² = 5.5. Summed over the polar modes, α is 15.85, and with a mean phonon of 23 meV the length √(ħ/2mω) is 5.4 Å. The polaron is bound by 689 meV, and its mass is 8300. With the band's anisotropy, the coupling is taken to add to the polaron's mass as α = 17.92 would in a round band. By direction and band, the masses run from about 3.1 to 20 or more, so one mass stands for them only roughly. The polaron's binding and mass count as no value, since so strongly coupled a carrier may well trap itself and hop, which a large polaron's model doesn't describe."]}, "run_times": {"this_property": ["r²SCAN DFPT Γ-point phonons, permittivity and Born charges with their ground state (12 atoms, 75 k-points, further k-points of its own for the field's response): 15 s on 16 vCPUs (AMD EPYC).", "r²SCAN single point with band energies, 2 runs (12 atoms, 75 k-points): 19 s (bands at 42 k-points) and 22 s (bands at 49 k-points) on 4 vCPUs (Intel Xeon).", "Together these used 6.7 vCPU-minutes."]}}